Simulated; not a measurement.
{"formula": "PbS", "space_group": "Pnma", "property": "a calculation that gave no result", "of": {"calculation": "the vibrations' shifts with pressure"}, "method": {"name": "the vibrations' shifts with pressure, for the crystal as relaxed in r²SCAN+rVV10", "program": "dft"}, "notes": ["The remaining notes are on the crystal's structure and ground state.", "Without spin–orbit coupling, the gap in r²SCAN+rVV10 of a compound of Pb, Bi or Po can be far wider than the real one, as it is in PbTe and Bi₂Te₃.", "With spin–orbit coupling a gap in r²SCAN+rVV10 is usually too narrow, so it needn't be nearer the real one than the gap without."], "caution": "The crystal's structure or ground state is in some doubt; see the notes after the results.", "structure": {"cell": {"a": 11.773, "b": 4.202, "c": 4.236}, "sites": [["Pb", "4c", 0.1254, 0.25, 0.137], ["S", "4c", 0.3566, 0.25, 0.0793]], "relaxed_in": "r²SCAN+rVV10", "starting_structure": "a calculated one from the Materials Project"}, "ground_state": {"method": "r²SCAN+rVV10", "program": "dft", "energy_above_hull_meV_per_atom": 14, "magnetic_order": "none"}, "notes_on_the_results": {"notes": ["No shifts with pressure are given, since the cell has a strain that costs next to nothing.", "The remaining notes are on the crystal's structure and ground state.", "Started from a learned potential's guess instead, DFT relaxes the crystal into another form, with space group Fm-3m and 26.22 Å³ per atom, which is 14 meV per atom lower.", "The crystal lies 14 meV per atom above another structure of this formula, a measured one (COD 9013402) in space group Fm-3m."]}, "run_times": {"this_calculation": ["r²SCAN+rVV10 relaxation in a fixed cell, 4 runs (8 atoms, 196 k-points): from 6 s (1 step) to 32 s (8 steps) on 16 vCPUs (AMD EPYC), summing to 65 s."]}}